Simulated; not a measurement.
{"material": "amorphous C₈₀Si₂₀ at 3.101 g/cm³", "nominal_atomic_percent": {"C": 80.0, "Si": 20.0}, "how_its_cells_were_made": "Learned potentials (NEPs) cooled 6 melts of about 100 atoms (starting temperature 4600 to 5400 K) at 10 to 170 K/ps, at the stated density. Of several coolings of each, the amorphous one of lowest energy was annealed by the learned potential PET-MAD. The amorphous ones were 6 from NEP89. VASP, in r²SCAN+rVV10 without spin, then relaxed each glass's atoms at 0 K. Springs hindered gas molecules from forming while it was hot. The density is an input. So fast a quench leaves far more dangling bonds than a real film has, and the composition may really crystallise or unmix.", "cell": "Number 3 of 6. One cell's values scatter about the glass's.", "atoms_in_the_cell": {"C": 80, "Si": 20}, "structure": {"method": "A learned potential's quench, last relaxed in r²SCAN+rVV10 by our DFT code.", "cubic_cell_side_angstrom": 9.342, "positions_angstrom": {"C": [[9.25, 0.92, 0.04], [1.31, 7.35, 2.12], [6.46, 5.75, 7.25], [0.38, 8.91, 8.65], [0.73, 3.3, 0.28], [5.92, 0.12, 7.97], [6.7, 2.41, 8.15], [0.43, 1.31, 1.41], [4.74, 0.81, 5.41], [6.91, 2.54, 4.65], [4.13, 2.08, 0.27], [1.53, 7.43, 5.18], [5.52, 2.83, 4.16], [2.89, 1.27, 0.09], [4.99, 4.44, 8.68], [0.08, 5.58, 7.68], [5.61, 3.59, 6.44], [2.74, 0.07, 0.7], [4.75, 3.55, 5.21], [2.23, 0.74, 7.4], [0.54, 2.17, 8.59], [4.44, 7.21, 6.93], [5.28, 3.11, 2.69], [5.17, 8.55, 8.88], [7.15, 6.03, 5.95], [5.31, 2.46, 7.43], [7.94, 4.76, 5.53], [0.72, 3.41, 6.3], [9.18, 2.69, 7.35], [2.7, 5.18, 6.56], [8.8, 7.83, 8.81], [0.03, 4.84, 6.21], [8.12, 7.48, 0.66], [5.99, 6.34, 1.36], [2.77, 0.81, 3.98], [6.05, 8.9, 2.09], [0.93, 2.61, 1.49], [4.88, 0.99, 7.0], [3.7, 5.56, 3.25], [5.27, 4.9, 7.25], [7.8, 2.74, 7.18], [7.11, 3.4, 5.98], [8.37, 8.16, 2.02], [2.43, 3.64, 6.56], [4.14, 5.73, 6.51], [3.48, 0.29, 7.17], [0.49, 8.49, 2.3], [5.46, 0.75, 3.02], [7.49, 9.33, 1.79], [6.56, 1.16, 8.95], [1.9, 7.87, 6.62], [6.68, 7.15, 3.65], [5.11, 9.2, 0.93], [6.12, 6.6, 4.93], [5.41, 1.34, 0.68], [1.1, 9.1, 7.25], [1.81, 2.78, 2.63], [3.9, 0.81, 2.78], [8.16, 2.66, 3.75], [7.77, 0.87, 0.45], [1.54, 1.45, 3.44], [8.06, 7.19, 6.34], [2.05, 1.86, 8.31], [7.13, 6.29, 8.29], [3.42, 8.31, 6.54], [7.99, 7.49, 3.4], [4.63, 7.39, 8.42], [5.91, 1.88, 2.07], [0.8, 0.53, 2.48], [5.78, 7.43, 2.5], [3.43, 1.58, 5.08], [2.8, 3.15, 7.97], [5.46, 7.76, 5.76], [8.46, 6.8, 7.75], [7.04, 6.61, 0.39], [4.34, 8.62, 5.23], [5.77, 1.35, 4.42], [3.36, 2.94, 5.46], [3.77, 9.1, 1.67], [4.28, 3.05, 8.43]], "Si": [[0.47, 5.65, 2.05], [8.96, 0.43, 5.99], [1.48, 5.57, 5.19], [6.77, 3.92, 0.03], [1.81, 6.28, 7.84], [8.98, 4.75, 0.01], [3.84, 7.18, 2.36], [8.13, 4.59, 3.56], [6.25, 4.61, 2.18], [3.63, 2.59, 2.03], [2.12, 4.61, 3.19], [2.82, 8.27, 4.16], [4.34, 5.99, 0.29], [1.8, 7.89, 0.37], [0.33, 2.17, 4.77], [2.35, 4.4, 0.07], [9.08, 7.83, 4.89], [7.77, 1.76, 2.18], [6.94, 8.7, 6.56], [4.65, 5.4, 4.74]]}}, "density": {"method": "It's an input.", "g_per_cm3": 3.1}, "pressure": {"method": "The static pressure at that density, in r²SCAN+rVV10 by our DFT code.", "known_error": "It was within 1.5 GPa of VASP's in 19 films. It depends on the quench, and isn't a prediction of a deposited film's stress.", "gpa": 3.6}, "thermal_conductivity": {"method": "Calculated by the harmonic theory of Allen and Feldman, in r²SCAN+rVV10 without spin, by our plane-wave PAW DFT code. That relaxed the cell's atoms again at its volume, to 0.003 eV/Å, and found its force constants by perturbation theory, at 500 eV and the k-point (¼, ¼, ¼). They were interpolated to 4×4×4 wavevectors. The long-ranged forces of the Born charges are left out in this cell, where the filled and empty levels at that k-point, which may be a defect's, lie within 0.5 eV, and the levels there are smeared by 0.05 eV. A mode's diffusivity sums its couplings to the others by the heat flux, and we gave that sum's delta function a Gaussian's standard deviation of 2.5 meV, which is four spacings of the lower half of the modes. The modes have Bose–Einstein statistics, and the structure is frozen at every temperature. Anharmonicity, the long free paths of sound waves, any electrons' heat and a film's interfaces are left out.", "known_error": "It failed its check, and can read far too low. For 17 films of silicon nitride, silicon and carbon at room temperature, it gave a median 0.7 of the measured value, and 0.4 to 1.0 for eight in ten. It told them apart no better than one constant does. Hydrogenated silicon came out at a third of the measured value, and a bulk diamond-like carbon at under a tenth. Three carbon films read 0.8 to 1.5 at room temperature, and 0.4 to 0.9 at 100 K.", "cautions": ["Some of these results are doubtful; see the notes after them."], "at_300_k_w_per_m_k": 1.32, "along_x_y_and_z_at_300_k_w_per_m_k": [1.28, 1.33, 1.36], "by_temperature_w_per_m_k": {"100 K": 0.392, "150 K": 0.678, "200 K": 0.933, "250 K": 1.15, "300 K": 1.32, "400 K": 1.57, "500 K": 1.73, "600 K": 1.83}, "notes_on_the_results": {"cautions": ["In this cell, halving or doubling the Gaussian changes the value at 100 K by 25%."]}}, "run_times": ["r²SCAN+rVV10 relaxation, perturbation theory and Allen–Feldman sums in our DFT code (100 atoms): 360 s on 16 vCPUs (AMD EPYC)."]}